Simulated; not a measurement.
{"formula": "BaZn2(BO3)2", "space_group": "P2_12_12_1", "property": "Seebeck coefficient against doping and temperature", "of": {"carriers": "electrons"}, "method": {"name": "Boltzmann equation at a constant relaxation time, on r²SCAN's bands with spin–orbit coupling", "program": "The DFT code and BoltzTraP2 26.3.1", "known_error": "In our only tests with gaps over 1 eV in r²SCAN, on three oxides and TiCoSb, whose gaps reach 2.2 eV, it fell short of all 14 measured coefficients, typically by a third. Our checks add no k-points between the lines that a note describes, so a value can occasionally be off by several times what they show, above all where many bands cross near an edge, as in a supercell."}, "notes": ["Each mass is that of one parabolic band with as many electrons and the same conductivity or Seebeck coefficient.", "The values without an axis are for grains of all orientations side by side.", "While one sign of carrier conducts, the coefficient depends on how the relaxation time changes with energy, and not on its length. The second set of values has scattering in proportion to the density of states, which in doped crystals missed measurements by more, nearly always falling short, and sometimes had the wrong sign.", "The highest power factor is sought among the dopings of 10¹⁷ to 10²¹ per cm³ that give the coefficient the carriers' own sign, and leave the Fermi level within 0.5 eV of the gap.", "Doping only moves the Fermi level in the static crystal's bands, which is crude at 10²¹ per cm³. Phonon drag and polarons are left out, and whether the crystal can be so doped or so heated isn't calculated.", "The remaining notes are on the crystal's structure and ground state.", "The gap in r²SCAN is typically 20 to 30% too narrow, by our tests."], "caution": "Some of these results are doubtful; see the notes after them.", "values": {"net_doping_per_cm3": [1e+18, 1e+19, 1e+20, 1e+21], "seebeck_coefficient_microvolt_per_K": {"300 K": [-398, -208, -66, null], "600 K": [-488, -293, -121, null], "900 K": [-542, -346, -163, null]}, "seebeck_coefficient_with_scattering_by_density_of_states_microvolt_per_K": {"300 K": [-353, -167, -42, null], "600 K": [-440, -246, -83, null], "900 K": [-492, -296, -118, null]}, "seebeck_coefficient_by_axis_microvolt_per_K": {"a": {"300 K": [-398, -208, -66, null], "600 K": [-488, -293, -121, null], "900 K": [-542, -346, -163, null]}, "b": {"300 K": [-398, -208, -66, null], "600 K": [-489, -293, -120, null], "900 K": [-543, -346, -164, null]}, "c": {"300 K": [-398, -208, -66, null], "600 K": [-488, -293, -121, null], "900 K": [-542, -346, -163, null]}}, "conductivity_over_relaxation_time_1e18_per_ohm_m_s": {"300 K": [0.058, 0.58, 5.5, null], "600 K": [0.056, 0.56, 5.4, null], "900 K": [0.054, 0.54, 5.3, null]}, "conductivity_over_relaxation_time_by_axis_1e18_per_ohm_m_s": {"a": {"300 K": [0.058, 0.57, 5.5, null], "600 K": [0.056, 0.56, 5.4, null], "900 K": [0.054, 0.54, 5.2, null]}, "b": {"300 K": [0.061, 0.6, 5.8, null], "600 K": [0.059, 0.59, 5.7, null], "900 K": [0.057, 0.57, 5.5, null]}, "c": {"300 K": [0.056, 0.56, 5.3, null], "600 K": [0.054, 0.54, 5.2, null], "900 K": [0.052, 0.52, 5.0, null]}}, "fermi_level_above_the_conduction_band_bottom_eV": {"300 K": [-0.05, 0.02, 0.16, null], "600 K": [-0.16, -0.04, 0.14, null], "900 K": [-0.29, -0.11, 0.12, null]}, "conductivity_mass_in_electron_masses": {"300 K": [0.49, 0.49, 0.51, null], "600 K": [0.5, 0.5, 0.52, null], "900 K": [0.52, 0.52, 0.54, null]}, "seebeck_mass_in_electron_masses": {"300 K": [0.48, 0.48, 0.49, null], "600 K": [0.48, 0.48, 0.49, null], "900 K": [0.49, 0.49, 0.5, null]}, "highest_power_factor_over_relaxation_time_1e10_W_per_m_K2_s": {"300 K": 2.9, "600 K": 7.9, "900 K": 14}, "doping_at_that_power_factor_per_cm3": {"300 K": 3e+19, "600 K": 8e+19, "900 K": 2e+20}, "seebeck_coefficient_at_that_power_factor_microvolt_per_K": {"300 K": -131, "600 K": -133, "900 K": -132}, "gap_of_these_bands_eV": 3.95}, "structure": {"cell": {"a": 4.922, "b": 9.307, "c": 12.131}, "sites": [["Ba", "4a", 0.0306, 0.1047, 0.271], ["Zn", "4a", 0.0473, 0.1302, 0.6052], ["Zn", "4a", 0.0497, 0.3417, 0.0314], ["B", "4a", 0.0303, 0.166, 0.8337], ["B", "4a", 0.0598, 0.4105, 0.5067], ["O", "4a", 0.0372, 0.8342, 0.9054], ["O", "4a", 0.0867, 0.9386, 0.0861], ["O", "4a", 0.0997, 0.5932, 0.748], ["O", "4a", 0.1219, 0.7495, 0.5926], ["O", "4a", 0.1692, 0.5394, 0.0128], ["O", "4a", 0.1922, 0.8335, 0.3425]], "relaxed_in": "r²SCAN", "starting_structure": "a measured one from the Crystallography Open Database"}, "ground_state": {"method": "r²SCAN", "program": "dft", "energy_above_hull_meV_per_atom": 5, "magnetic_order": "none"}, "notes_on_the_results": {"notes": ["The bands have a gap of 3.95 eV, against a gap of 3.96 eV without spin–orbit coupling.", "The sums count the calculated bands' states within 1.2 eV of the band edges, with BoltzTraP2's limit on the Fermi function's argument (fd._FD_XMAX) set to 60. For the second set, our script finds the mean squared velocity at each energy in bins of 0.005 meV, on up to eight randomly shifted k-meshes.", "BoltzTraP2 interpolated the bands from 405 k-points that symmetry leaves distinct, and misses further points near the edges by about 1 meV. The crystal's lattice planes lie up to 12.1 Å apart, so each k-point near a band edge was put on a line of 16 across the zone, at right angles to those planes. As a check, the sums were repeated with lines of half as many, and with a Fourier series that is smoother from one line to the next, each time with other random shifts. That changes the given tables of Seebeck coefficients and conductivities by 2% or less, with a coefficient's size taken as at least 86 μV/K and at most 500.", "A null Seebeck coefficient at one doping is where the Fermi level would lie over 0.5 eV beyond the gap, which wasn't calculated."]}, "run_times": {"this_property": ["r²SCAN+SOC single point with band energies, 3 runs (44 atoms, 16 k-points): from 73 s (bands at 29 k-points) to 3.4 min (bands at 79 k-points) on 16 vCPUs, summing to 6.1 min.", "r²SCAN+SOC single point with band energies, 3 runs (44 atoms, 16 k-points, bands at 107 k-points): 3.9 to 6.0 min each on 16 vCPUs (Intel Xeon), summing to 14 min.", "BoltzTraP2, band interpolation and Boltzmann transport, 3 runs (44 atoms, 46 bands): from 39 s (219 irreducible k-points) to 77 s (405 irreducible k-points) on 4 vCPUs (AMD EPYC), summing to 3.1 min.", "Together these used 5.5 vCPU-hours."]}}